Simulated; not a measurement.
{"formula": "HfMn2", "space_group": "P6_3/mmc", "property": "relaxed structure and ground state", "method": {"name": "PBEsol", "program": "VASP 6.6.1", "in_general": "The crystal is relaxed with density functional theory in VASP, a plane-wave PAW code, using PBEsol, a GGA functional, with spin. DFT starts from a learned potential's guess (PET-MAD or PET-OMat) where that lies near the starting structure, and from the starting structure too where the guess goes far. A few collinear magnetic orders are tried wherever a moment survives, and the relaxation keeps the starting symmetry unless such an order lowers it. All this is at 0 K, for perfectly ordered crystals, without zero-point energy, spin–orbit coupling, a Hubbard U or long-range dispersion forces. VASP gives the energies, forces and stresses, and our own optimiser moves the atoms and the cell, with the stress corrected for the finite cutoff."}, "values": {"volume_Å3_per_atom": 13.49, "density_g_per_cm3": 11.83, "formation_energy_eV_per_atom": -0.247, "band_gap_eV": 0.0, "magnetic_order": "ferromagnetic", "net_spin_moment_μB_per_formula_unit": 0.04, "largest_atomic_spin_moment_μB": 0.06}, "structure": {"cell": {"a": 4.827, "c": 8.021}, "sites": [["Hf", "4f", "1/3", "2/3", 0.0631], ["Mn", "2a", 0, 0, 0], ["Mn", "6h", 0.829, 0.658, 0.25]], "relaxed_in": "PBEsol", "starting_structure": "a measured one from the Crystallography Open Database", "before_relaxation": {"space_group": "P6_3/mmc", "cell": {"a": 4.995, "c": 8.213}, "sites": [["Hf", "4f", "1/3", "2/3", 0.063], ["Mn", "2a", 0, 0, 0], ["Mn", "6h", 0.833, 0.666, 0.25]]}}, "measured": ["Measured at an unlisted temperature: a = 4.995 Å and c = 8.213 Å (Wernick and Haszko, Journal of Physics and Chemistry of Solids 18, 207, 1961; COD 1523075). The relaxed volume is 8.8% smaller. In the measured cell, the relaxed fractional coordinates put every atom within 0.04 Å of its measured place."], "notes_on_the_results": {"notes": ["Relaxed HfMn₂: space group P6_3/mmc, 12 atoms in the primitive cell, 13.49 Å³ per atom, 11.83 g/cm³", "Neighbours: Hf has 12 Mn (3 at 2.83, 6 at 2.84 and 3 at 2.85 Å) and 4 Hf (3 at 2.97 and 1 at 3.00 Å). Mn1 has 6 Mn at 2.46 Å and 6 Hf at 2.83 Å [icosahedron]. Mn2 has 6 Mn (2 at 2.35, 2 at 2.46 and 2 at 2.48 Å) and 6 Hf (4 at 2.84 and 2 at 2.85 Å) [icosahedron].", "Formation energy: −0.247 eV per atom, from hcp Hf (space group P6_3/mmc) and α-Mn (space group I-43m, taken as ferrimagnetic, unlike the real metal).", "Magnetism: undecided, since the lowest states are too close to rank with confidence. The results here are for one of them, which is ferromagnetic, with a net moment of 0.04 μB per formula unit (μ₀M = 0.012 T). The moments within atomic spheres, whose radii are about 0.4 of each atom's shortest bond and so grow with it, are Mn1 0.06 μB. DFT often gives a metal weak moments that the real one lacks, so these may not be real.", "No state is clearly lower than this one, of those found from 30 collinear starts. On the structure relaxed from parallel spins, rougher runs with fewer k-points give the states these energies in meV per magnetic atom: parallel (0.3 to 0.6 μB on Mn), 0; parallel (0.4 μB on only 1/4 of the Mn), +0.8; parallel (0.3 μB on only 1/4 of the Mn), +0.9; parallel, +1.2. With each relaxed and with the full k-points, the best other state, which has no moments, lies within 0.1 meV per magnetic atom of it. The list leaves out the state without moments, which lies at +1.6. One rougher run, whose opposed spins are slight within the atomic spheres, ended 2.3 meV per magnetic atom below parallel spins, and isn't counted among the other states. The atoms that count as magnetic here are 1/4 of the Mn.", "Band gap (PBEsol): none, so it is a metal. The density of states at the Fermi level, averaged over about 0.1 eV, is 1.37 per eV per atom. Its spin polarisation is 1%, in favour of the majority spin."]}, "run_times": {"this_calculation": ["VASP, PBEsol single point, 35 runs (12 atoms): from 77 s (196 k-points, light settings) to 12 min (196 k-points, spin-polarised, light settings) on 16 vCPUs, summing to 3.4 h.", "VASP, PBEsol single point, 4 runs (24 atoms, 96 k-points, spin-polarised, light settings): 11 to 20 min each on 32 vCPUs, summing to 68 min.", "The learned potential PET-OMat, finite-difference Hessian to precondition DFT's relaxation, 6 runs (12 atoms): 8 to 11 s each on 4 vCPUs (AMD EPYC), summing to 59 s.", "VASP, PBEsol relaxation, 6 runs (12 atoms): from 5.2 min (320 k-points, 3 steps) to 52 min (144 k-points, spin-polarised, 9 steps) on 16 vCPUs (AMD EPYC), summing to 2.5 h.", "VASP, PBEsol single point with band energies (12 atoms, 320 k-points, bands at 88 k-points, spin-polarised): 11 min on 16 vCPUs (AMD EPYC).", "Together these used 134 vCPU-hours."]}}